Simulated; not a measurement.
{"material": "Pnnm PtGe₂(010) on Fddd TiSi₂(111)", "family": "joints between two conductors", "design": {"substrate": "TiSi2", "film": "PtGe2", "fit": 1}, "method": "One abrupt interface between two stoichiometric slabs in vacuum, at 0 K, with the film strained to the substrate. Indices are on the axes of each space group's standard setting. Each crystal was relaxed beforehand in r²SCAN+rVV10 in VASP. The learned potential PET-MAD ranked its faces and endings, and with D3 chose the arrangement, and but for magnetic metals and some other magnets set the film's thinning and inner displacements and each slab's far face, which DFT holds as they are. r²SCAN+rVV10 in our DFT code (PAW, 480 eV, dipole correction) relaxed up to 6 Å on each side of the interface, and the same atoms of each slab alone, for up to three pairs of endings. The values are those of the pair with the highest work of separation less the cost of its two cuts, which is the potential's less what the bare slabs gain in DFT.", "check_against_measurements": {"summary": "The works were compared with published values for 30 pairs. The 6 pairs of solid elements, whose values rest on estimated surface energies, were 0.27 J/m² off (root mean square), but the 24 of a metal on a carbide, nitride or boride, mostly measured as liquid drops and then raised by 28% (the median by which the solid metals' calculated surface energies exceed their liquids' measured surface tensions), were 1.3 J/m² too high on average, and their differences hardly beat predicting none (1.15 against 1.26 J/m²). The work functions of 41 faces, nearly all of elements, were 0.31 eV off, and 0.11 eV too low on average. Works between other compounds, and the distance, are unchecked. About a fifth of the library was added after this comparison: most of its magnets, ordered alloys and semimetals, every crystal of over 24 atoms, and those with Pr, Nd or a noble gas.", "properties": {"work of separation": {"bar": "missed, with an error in a change of 1.18 J/m², against a bar of 0.45 and 1.44 for predicting no change", "least_change_taken_as_resolved": "1.45 J/m²"}, "contact potential": {"bar": "missed, with an error in a change of 0.41 eV, against a bar of 0.30 and 0.82 for predicting no change", "least_change_taken_as_resolved": "0.45 eV"}}}, "warnings": ["Nothing tests how far the two crystals would react in time, or whether this interface could be grown. Other faces, endings or oxygen contents can give very different values."], "caution": "Some of these results are doubtful; see the notes after them.", "substrate": {"formula": "TiSi2", "space_group": "Fddd", "lattice_lengths_A": [4.777, 8.226, 8.508], "face": "(111)", "cells_in_the_ending": 1, "outer_planes_before_relaxing": "Si, Si at 0.9 Å, Ti at 1.3 Å, Ti at 2.2 Å (the cut goes through a plane of Si₂, and leaves it partly filled, with Si)", "on_the_relaxed_bare_face": "each element's outermost atom lies at a depth of 0.0 Å for Si and 1.0 Å for Ti", "bare_work_function_eV": 4.57}, "film": {"formula": "PtGe2", "space_group": "Pnnm", "lattice_lengths_A": [5.759, 6.216, 2.939], "face": "(010)", "cells_in_the_ending": 1, "outer_planes_before_relaxing": "Ge, Pt at 0.8 Å, Ge at 1.6 Å", "on_the_relaxed_bare_face": "each element's outermost atom lies at a depth of 0.0 Å for Ge and 0.9 Å for Pt", "note": "The lattice lengths are the unstrained crystal's, and the bare levels the strained film's.", "bare_work_function_eV": 4.77}, "fit": "4 cells of PtGe₂(010) on 3 of TiSi₂(111), with [001] along [01-1], in 67.5 Å² and 120 atoms; the film is strained by +1.4% and −1.7% in the plane and +0.3% along its normal", "values": {"work_of_separation_J_per_m2": 1.94, "shortest_distance_across_A": 2.34, "contact_potential_eV": 0.2}, "standard_errors": {}, "definitions": {"work_of_separation_J_per_m2": "The energy to part the interface into two relaxed slabs, with the film still strained.", "shortest_distance_across_A": "The shortest distance between an atom of the substrate and one of the film.", "contact_potential_eV": "The film's work function less the substrate's, on the bare faces that join."}, "search": ["the learned potential PET-MAD, with D3's dispersion, relaxed 32 placings, and has a work of separation of 2.23 J/m² for this one", "TiSi₂ ends, before relaxing and in one cell of its face, in Si, Si at 0.9 Å, Ti at 1.3 Å, Ti at 2.2 Å (the cut goes through a plane of Si₂, and leaves it partly filled, with Si)", "PtGe₂ ends, before relaxing and in one cell of its face, in Ge, Pt at 0.8 Å, Ge at 1.6 Å"], "other_endings": [], "bonding": "shortest distance across 2.34 Å (Pt–Si, the film's atom first); contacts within 1.17 times their covalent radii and 0.7 Å of both atoms' shortest: Pt–Si 7.4 per nm² at 2.34–2.59 Å, Ge–Si 7.4 per nm² at 2.38–2.69 Å, Ge–Ti 8.9 per nm² at 2.66–3.19 Å, Pt–Ti 3.0 per nm² at 3.05–3.14 Å", "structure": {"cell_A": [[-3.557, 4.729, 0.0], [-10.712, -4.729, 0.0], [0.0, 0.0, 40.32]], "symbols": "Si Si Ti Ti Si Si Si Si Ti Ti Si Si Si Si Ti Ti Si Si Si Si Ti Ti Si Si Si Si Ti Ti Si Si Si Si Ti Ti Si Si Si Si Ti Ti Si Si Si Si Ti Ti Si Si Si Si Ti Ti Si Si Si Si Ti Ti Si Si Si Si Ti Ti Si Si Si Si Ti Ti Si Si Ge Pt Ge Ge Pt Ge Ge Pt Ge Ge Pt Ge Ge Pt Ge Ge Pt Ge Ge Pt Ge Ge Pt Ge Ge Pt Ge Ge Pt Ge Ge Pt Ge Ge Pt Ge Ge Pt Ge Ge Pt Ge Ge Pt Ge Ge Pt Ge", "substrate_atoms": 72, "positions_from_the_learned_potential_A": [[-7.12, -0.76, 7.12], [-4.62, 2.03, 7.7], [-4.69, -0.42, 8.04], [-7.08, 1.54, 8.84], [-2.27, -0.97, 9.46], [-4.67, 0.94, 10.19], [-4.74, -1.56, 10.46], [-7.14, 0.41, 11.43], [-5.88, 2.58, 11.74], [-4.71, -0.22, 12.65], [-8.25, 1.99, 12.97], [-2.32, -0.83, 13.9], [-5.94, 1.4, 14.18], [-4.76, -1.41, 15.11], [-8.29, 0.79, 15.44], [-5.91, 2.71, 16.36], [-5.88, 0.19, 16.67], [-8.22, 2.14, 17.59], [-3.59, -0.36, 17.85], [-5.97, 1.54, 18.77], [-4.69, 3.72, 19.21], [-8.3, 0.9, 19.98], [-7.18, 3.12, 20.3], [-5.99, 0.49, 21.22], [-2.36, -0.76, 7.12], [-10.58, -2.7, 7.7], [-3.5, 4.31, 8.04], [-2.32, 1.54, 8.84], [-11.79, -0.97, 9.46], [-10.62, -3.79, 10.19], [-3.54, 3.17, 10.46], [-2.38, 0.41, 11.43], [-11.84, -2.15, 11.74], [-3.52, 4.51, 12.65], [-3.49, 1.99, 12.97], [-11.83, -0.83, 13.9], [-1.18, 1.4, 14.18], [-3.56, 3.32, 15.11], [-3.54, 0.79, 15.44], [-11.87, -2.03, 16.38], [-1.11, 0.17, 16.71], [-3.48, 2.11, 17.63], [-13.08, -0.38, 17.93], [-1.17, 1.54, 18.83], [-10.68, -0.94, 19.18], [-3.63, 0.92, 20.01], [-12.95, -1.69, 20.52], [-1.3, 0.61, 21.15], [-11.87, -0.76, 7.12], [-9.38, 2.03, 7.7], [-9.45, -0.42, 8.04], [-8.28, -3.19, 8.84], [-7.03, -0.97, 9.46], [-9.42, 0.94, 10.19], [-9.49, -1.56, 10.46], [-11.9, 0.41, 11.43], [-7.08, -2.15, 11.74], [-9.47, -0.22, 12.65], [-9.45, -2.74, 12.97], [-7.07, -0.83, 13.9], [-10.69, 1.4, 14.18], [-9.51, -1.41, 15.11], [-9.49, -3.94, 15.44], [-7.12, -2.01, 16.33], [-10.66, 0.15, 16.57], [-9.47, -2.61, 17.63], [-8.38, -0.33, 17.77], [-10.63, 1.48, 18.51], [-5.96, -1.01, 19.13], [-9.49, -3.83, 20.14], [-8.36, -1.58, 19.97], [-10.51, 1.41, 20.82], [-2.13, 2.67, 33.2], [-2.72, 0.38, 32.34], [-5.12, 0.4, 31.63], [-2.04, 0.98, 30.06], [-5.89, -0.22, 29.3], [-3.52, -0.27, 28.48], [-2.15, 2.73, 26.98], [-2.75, 0.38, 26.24], [-5.16, 0.36, 25.56], [-2.15, 1.19, 23.99], [-5.98, -0.38, 23.4], [-3.68, -0.06, 22.48], [-0.35, 0.31, 33.2], [-4.5, 2.74, 32.34], [-6.9, 2.76, 31.63], [-3.82, 3.34, 30.06], [-7.66, 2.14, 29.3], [-5.29, 2.1, 28.48], [-0.37, 0.34, 27.0], [-4.54, 2.75, 26.16], [-6.86, 2.73, 25.18], [-3.79, 3.4, 23.84], [-7.2, 2.13, 22.63], [-4.81, 2.69, 21.7], [-6.6, -0.87, 33.2], [-7.18, -3.17, 32.34], [-9.59, -3.15, 31.63], [-6.51, -2.57, 30.06], [-10.35, -3.77, 29.3], [-11.54, 0.92, 28.48], [-6.7, -0.86, 27.04], [-10.77, 1.53, 26.23], [-9.67, -3.14, 25.39], [-6.16, -2.7, 23.98], [-10.61, -3.63, 23.03], [-8.19, -3.5, 22.82], [-8.38, 1.49, 33.2], [-8.96, -0.8, 32.34], [-11.37, -0.78, 31.63], [-8.29, -0.21, 30.06], [-12.13, -1.41, 29.3], [-9.76, -1.45, 28.48], [-8.34, 1.54, 26.92], [-9.06, -0.83, 26.16], [-11.44, -0.79, 25.32], [-8.36, -0.15, 23.8], [-12.16, -1.21, 22.91], [-9.8, -1.22, 22.02]], "relaxed_positions_A": [[-7.12, -0.76, 7.12], [-4.62, 2.03, 7.7], [-4.69, -0.42, 8.04], [-7.08, 1.54, 8.84], [-2.27, -0.97, 9.46], [-4.67, 0.94, 10.19], [-4.74, -1.56, 10.46], [-7.14, 0.41, 11.43], [-5.88, 2.58, 11.74], [-4.71, -0.22, 12.65], [-8.25, 1.99, 12.97], [-2.32, -0.83, 13.9], [-5.94, 1.4, 14.18], [-4.76, -1.41, 15.11], [-8.29, 0.79, 15.44], [-5.92, 2.71, 16.36], [-5.89, 0.19, 16.68], [-8.25, 2.14, 17.6], [-3.58, -0.37, 17.88], [-5.97, 1.53, 18.81], [-4.71, 3.71, 19.24], [-8.31, 0.89, 20.03], [-7.18, 3.13, 20.36], [-5.98, 0.48, 21.26], [-2.36, -0.76, 7.12], [-10.58, -2.7, 7.7], [-3.5, 4.31, 8.04], [-2.32, 1.54, 8.84], [-11.79, -0.97, 9.46], [-10.62, -3.79, 10.19], [-3.54, 3.17, 10.46], [-2.38, 0.41, 11.43], [-11.84, -2.15, 11.74], [-3.52, 4.51, 12.65], [-3.49, 1.99, 12.97], [-11.83, -0.83, 13.9], [-1.18, 1.4, 14.18], [-3.56, 3.32, 15.11], [-3.54, 0.79, 15.44], [-11.89, -2.02, 16.38], [-1.13, 0.18, 16.71], [-3.51, 2.12, 17.63], [-13.08, -0.38, 17.96], [-1.17, 1.54, 18.87], [-10.71, -0.95, 19.23], [-3.63, 0.9, 20.05], [-12.96, -1.71, 20.54], [-1.3, 0.59, 21.2], [-11.87, -0.76, 7.12], [-9.38, 2.03, 7.7], [-9.45, -0.42, 8.04], [-8.28, -3.19, 8.84], [-7.03, -0.97, 9.46], [-9.42, 0.94, 10.19], [-9.49, -1.56, 10.46], [-11.9, 0.41, 11.43], [-7.08, -2.15, 11.74], [-9.47, -0.22, 12.65], [-9.45, -2.74, 12.97], [-7.07, -0.83, 13.9], [-10.69, 1.4, 14.18], [-9.51, -1.41, 15.11], [-9.49, -3.94, 15.44], [-7.13, -2.01, 16.35], [-10.68, 0.16, 16.57], [-9.51, -2.6, 17.64], [-8.37, -0.34, 17.81], [-10.64, 1.46, 18.54], [-5.99, -1.03, 19.19], [-9.51, -3.85, 20.21], [-8.36, -1.6, 20.0], [-10.5, 1.4, 20.85], [-2.13, 2.65, 33.22], [-2.72, 0.35, 32.36], [-5.12, 0.37, 31.66], [-2.04, 0.95, 30.09], [-5.88, -0.25, 29.33], [-3.51, -0.29, 28.51], [-2.14, 2.7, 27.0], [-2.73, 0.35, 26.27], [-5.13, 0.37, 25.61], [-2.13, 1.17, 24.03], [-5.96, -0.39, 23.44], [-3.66, -0.08, 22.51], [-0.35, 0.28, 33.22], [-4.49, 2.72, 32.36], [-6.9, 2.74, 31.66], [-3.82, 3.32, 30.09], [-7.66, 2.12, 29.33], [-5.29, 2.07, 28.51], [-0.35, 0.33, 27.02], [-4.53, 2.75, 26.2], [-6.83, 2.72, 25.22], [-3.76, 3.37, 23.86], [-7.17, 2.1, 22.7], [-4.79, 2.66, 21.72], [-6.6, -0.9, 33.22], [-7.18, -3.19, 32.36], [-9.59, -3.17, 31.66], [-6.51, -2.6, 30.09], [-10.35, -3.79, 29.33], [-11.54, 0.89, 28.51], [-6.69, -0.87, 27.03], [-10.74, 1.51, 26.26], [-9.64, -3.17, 25.42], [-6.13, -2.72, 24.02], [-10.58, -3.67, 23.06], [-8.18, -3.53, 22.88], [-8.38, 1.46, 33.22], [-8.96, -0.83, 32.36], [-11.37, -0.81, 31.66], [-8.29, -0.23, 30.09], [-12.13, -1.43, 29.33], [-9.76, -1.47, 28.51], [-8.33, 1.53, 26.94], [-9.06, -0.86, 26.18], [-11.43, -0.81, 25.37], [-8.35, -0.23, 23.84], [-12.12, -1.22, 22.94], [-9.78, -1.24, 22.04]], "largest_force_eV_per_A": 0.016}, "notes_on_the_results": {"warnings": ["The joined cell has rearranged, moving an atom of Si in TiSi₂ by 1.2 Å, and another search could end elsewhere."]}, "run_times": ["structure search with the learned potential PET-MAD and D3 (120 atoms): 273 s on 16 vCPUs (AMD EPYC).", "r²SCAN+rVV10 relaxation of a slab in our DFT code, 3 runs (48 to 120 atoms): 96 to 394 s each on 16 vCPUs (Intel Xeon).", "r²SCAN+rVV10 single point of a slab in our DFT code, 3 runs (48 to 120 atoms): 144 to 400 s each on 16 vCPUs (Intel Xeon)."]}